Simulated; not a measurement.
{"formula": "AgGeF5", "space_group": "C2/c", "property": "Bader charges", "method": {"name": "r²SCAN, with Bader's analysis of the density", "program": "our DFT code", "known_error": "In our tests on over 100 crystals, our DFT code's and VASP's mean charges of an element differed by 0.01 e in the median, and by about 0.3 e at most, in perchlorates, where our DFT code's match a calculation with all the electrons."}, "notes": ["A Bader charge is not an oxidation state: in a salt it's usually smaller, and in an alloy it also counts how the atoms share the space.", "Our own script averages the atoms' charges, and gives any maximum of the density on a bond between two like atoms of a non-metal or metalloid to those atoms.", "The remaining notes are on the crystal's structure and ground state.", "r²SCAN puts Cu's and Ag's filled d levels too high, so such a compound's gap is typically 1 to 2 eV too narrow, and can close."], "caution": "The crystal's structure or ground state is in some doubt; see the notes after the results.", "values": {"mean_charges_e": {"Ag": 0.86, "Ge": 2.8, "F": -0.73}, "mean_basin_volumes_Å3": {"Ag": 20.3, "Ge": 5.5, "F": 14.6}}, "structure": {"cell": {"a": 8.725, "b": 6.574, "c": 7.499, "beta": 112.76}, "sites": [["Ag", "4e", 0, 0.478, 0.25], ["Ge", "4a", 0, 0, 0], ["F", "4e", 0, 0.05, 0.25], ["F", "8f", 0.0641, 0.2564, 0.9979], ["F", "8f", 0.2082, 0.0794, 0.6059]], "relaxed_in": "r²SCAN", "starting_structure": "a calculated one from the Alexandria database"}, "ground_state": {"method": "r²SCAN", "program": "our DFT code", "energy_above_hull_meV_per_atom": 18, "magnetic_order": "none"}, "notes_on_the_results": {"notes": ["The remaining notes are on the crystal's structure and ground state.", "The crystal lies 18 meV per atom above another structure of this formula, one from Alexandria in space group C2/c too but with its atoms arranged differently."]}, "run_times": {"this_property": ["Our DFT code, r²SCAN single point with Bader charges (14 atoms, 196 k-points): 22 s on 4 vCPUs (AMD EPYC)."]}}